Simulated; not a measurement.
{"formula": "ZnMnIrO6", "space_group": "P-31c", "property": "Mössbauer parameters", "of": {"nucleus": "193Ir"}, "method": {"name": "r²SCAN", "program": "dft", "known_error": "These runs use the DFT code's usual PAW data, as the ground state did."}, "notes": ["The hyperfine field rests on the calculated magnetic order, leaves out its orbital and dipolar parts, which can be as large, and isn't given as a value. It has hardly been tested at this nucleus, and may be several times off.", "Spin–orbit coupling is left out, which can move the gradients at and beside Ir. In our tests it moved some heavy elements' by next to nothing, and Bi's in Bi₂Se₃ by over half.", "The gradients are those of the magnetic state, whose order, uneven filling of the orbitals or slight distortion can give a site a gradient or an asymmetry that the structure's symmetry forbids.", "The gradient at Ir depends on how its open d shell is filled, which spin–orbit coupling, left out here, can change. In our tests on four salts of Fe with nearly degenerate d orbitals, the splittings were mostly 1.6 to 3 times too large.", "The remaining notes are on the crystal's structure and ground state.", "r²SCAN+U can choose the wrong magnetic order, or give one to a crystal that really has none."], "caution": "The crystal's structure or ground state is in some doubt; see the notes after the results.", "structure": {"cell": {"a": 4.955, "c": 8.821}, "sites": [["Zn", "2b", 0, 0, 0], ["Mn", "2c", "1/3", "2/3", 0.25], ["Ir", "2d", "2/3", "1/3", 0.25], ["O", "12i", 0.0053, 0.3554, 0.1331]], "relaxed_in": "r²SCAN+U (U = 1.7 eV on Mn)", "starting_structure": "a calculated one from the Alexandria database"}, "values": {"sites": {"Ir": {"isomer_shift_mm_per_s": 0.73, "quadrupole_splitting_mm_per_s": 1.0, "Vzz_1e21_V_per_m2": 6.18, "asymmetry": 0.55, "Vzz_axis": "at 64° to its shortest bond (to O)", "contact_hyperfine_field_T": null}}}, "ground_state": {"method": "r²SCAN+U", "program": "dft", "energy_above_hull_meV_per_atom": 63, "magnetic_order": "antiferromagnetic", "kind_of_order_is_decided_in_this_method": false}, "notes_on_the_results": {"notes": ["The parameters are for atoms at rest. Velocities are for the γ ray of 73 keV. They are calculated without the U, on the structure and in the magnetic order that r²SCAN+U gave. The splitting has the sign of eQVzz, for the ground level's tabulated quadrupole moment Q of +751 mb (Stone, IAEA, INDC(NDS)-0833, 2021).", "At Ir the calculation gives a contact hyperfine field of size 64.4 T.", "By Löwdin's projections in the DFT code, Ir's d orbitals hold 6.59 electrons, and dxy + dx²−y² − (dxz + dyz)/2 − dz² is −0.05, with z along the axis of Vzz. These counts move charge from anions to cations, so they compare only between sites with like neighbours, and to about 0.03 electron. A positive imbalance makes Vzz more positive, but uneven p orbitals, which aren't counted, often outweigh it.", "The isomer shift is against Ir metal, from the density at the nucleus by a straight line that is fitted to the measured shifts of 7 sites. So few sites make the known error itself unsure, and five of them are complex ions, which we calculated in salts of our own choice.", "The remaining notes are on the crystal's structure and ground state.", "The magnetic order is undecided, since the states that were compared may fill their orbitals differently.", "The crystal has moments on Ir, which has no U, and in our tests on such compounds the gap in r²SCAN+U was typically a third of HSE06's.", "The ground state leaves out spin–orbit coupling, which is strong on Ir, and can change or remove the moments, and with them the order and any gap.", "A further run with spin–orbit coupling ended with markedly other moments than the ground state's, which may or may not be the coupling's doing."]}, "run_times": {"this_property": ["r²SCAN single point with electric field gradients (36 atoms, 108 k-points, spin-polarised): 82 s on 16 vCPUs (Intel Xeon).", "r²SCAN single point, 2 runs (36 atoms, spin-polarised): 10 s (24 k-points) and 26 s (108 k-points) on 16 vCPUs (AMD EPYC).", "r²SCAN single point (36 atoms, 108 k-points, spin-polarised): 53 s on 16 vCPUs (AMD EPYC).", "Together these used 46 vCPU-minutes."]}}